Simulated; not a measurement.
{"formula": "W6Fe7", "space_group": "R-3m", "property": "relaxed structure and formation energy", "method": {"name": "r²SCAN", "program": "dft", "known_error": "On magnetic metals in our tests, it missed measured formation enthalpies by 0.08 eV per atom and volumes by 2% on average."}, "notes": ["A learned potential took the relaxation's first steps, and DFT finished it. No distortion of lower symmetry was looked for, except any that an order of spins or orbitals brings, so the crystal may be unstable against one.", "The values with spin–orbit coupling rest on a further run, with no atom moved and the spins started along c. All the others leave it out.", "The hull is built from a list of measured and predicted phases of these elements, in the same method. Most of those were relaxed by a learned potential and then loosely by DFT, which in a few left the potential's cell as it was.", "In our tests the cohesive energies of 22 transition metals missed by 0.4 eV per atom on average, and a compound carries its elements' errors in proportion.", "The states at the Fermi level are averaged over about 0.1 eV.", "A label such as W1 counts that element's sites, in the structure's order.", "The formation energy is relative to bcc W and ferromagnetic bcc Fe.", "Our list of phases has no other structure of this formula, so none was compared.", "r²SCAN puts the magnetic metals Cr, Fe and Co too low in energy beside many of their compounds, so one that has been made can seem unstable, most of all where that element is among its competing phases. In our tests, the formation energies of CoSb, Co₂P, Zr₂Co, HfCo₂, FeGe, FeSi and Cr₃Si lay about 0.1 to 0.2 eV per atom above measured ones, but those of Pt's alloys with Cr or Fe (CrPt₃, FePt, FePt₃ and Fe₃Pt) lay about as far below.", "r²SCAN can give a metal moments that are too large, or that the real one lacks, and can choose the wrong order."], "structure": {"cell": {"a": 4.777, "c": 26.122}, "sites": [["W", "6c", 0, 0, 0.1679], ["W", "6c", 0, 0, 0.3487], ["W", "6c", 0, 0, 0.4521], ["Fe", "3a", 0, 0, 0], ["Fe", "18h", 0.1655, 0.8345, 0.7429]], "relaxed_in": "r²SCAN", "before_relaxation": {"source": "a calculated one from the Materials Project", "space_group": "R-3m", "cell": {"a": 4.772, "c": 25.927}, "sites": [["W", "6c", 0, 0, 0.1661], ["W", "6c", 0, 0, 0.3474], ["W", "6c", 0, 0, 0.4504], ["Fe", "3a", 0, 0, 0], ["Fe", "18h", 0.1661, 0.8339, 0.7431]]}}, "values": {"formation_energy_eV_per_atom": 0.129, "energy_above_hull_meV_per_atom": 129, "cohesive_energy_eV_per_atom": 6.06, "band_gap_eV": 0.0, "states_at_fermi_level_per_eV_per_atom": 0.9, "unenhanced_sommerfeld_coefficient_mJ_per_K2_per_mol_of_atoms": 2.12, "density_g_per_cm3": 14.41, "volume_Å3_per_atom": 13.24, "magnetic_order": "antiferromagnetic", "kind_of_order_is_decided_in_this_method": true, "net_moment_μB_per_formula_unit": 0.0, "formation_energy_with_spin_orbit_eV_per_atom": 0.133, "band_gap_with_spin_orbit_eV": 0.0, "states_at_fermi_level_with_spin_orbit_per_eV_per_atom": 0.85, "dimensions_of_bonding": 3, "is_polar": false, "nearest_neighbours_Å": {"Fe–Fe": 2.37, "W–W": 2.5, "W–Fe": 2.63}, "neighbours": {"W1": "6 Fe (3 at 2.70 and 3 at 2.77 Å) and 9 W (3 at 2.76, 3 at 3.02 and 3 at 3.04 Å)", "W2": "4 W (1 at 2.70 and 3 at 2.87 Å) and 12 Fe (3 at 2.76, 3 at 2.79 and 6 at 2.87 Å)", "W3": "8 W at 2.50 to 3.04 Å and 6 Fe at 2.63 Å", "Fe1": "6 Fe at 2.43 Å and 6 W at 2.79 Å [icosahedron]", "Fe2": "5 Fe (2 at 2.37, 2 at 2.40 and 1 at 2.43 Å) and 7 W at 2.63 to 2.87 Å [icosahedron]"}, "lowest_mixture_of_other_formulas": [{"formula": "Fe", "share_of_atoms": 0.538}, {"formula": "W", "share_of_atoms": 0.462}], "energy_above_that_mixture_meV_per_atom": 129}, "notes_on_the_results": {"notes": ["The relaxed crystal is itself among the listed phases, one from the Materials Project, and the Materials Project or the COD lists a sample in its space group."]}, "run_times": {"relaxation_and_ground_state": ["r²SCAN single point, 7 runs (13 atoms): from 24 s (256 k-points, light settings) to 2.2 min (256 k-points, spin-polarised, light settings) on 4 vCPUs, summing to 9.2 min.", "r²SCAN single point, 20 runs (spin-polarised): from 34 s (26 atoms, 128 k-points, light settings) to 5.8 min (13 atoms, 256 k-points, light settings) on 16 vCPUs, summing to 41 min.", "r²SCAN relaxation, 4 runs (spin-polarised): from 2.4 min to 53 min (both of those: 13 atoms, 256 k-points, 8 steps) on 16 vCPUs, summing to 64 min.", "r²SCAN relaxation, with its SCF unconverged (13 atoms, 256 k-points, spin-polarised, 1 step): 5.3 min on 16 vCPUs (AMD EPYC).", "r²SCAN single point with band energies (26 atoms, 289 k-points, bands at 88 k-points, spin-polarised): 2.9 min on 16 vCPUs (Intel Xeon).", "r²SCAN single point with density of states (26 atoms, 64 k-points, 512-point k-mesh for the density of states, spin-polarised): 71 s on 16 vCPUs (AMD EPYC).", "r²SCAN+SOC single point with density of states (26 atoms, 64 k-points, 512-point k-mesh for the density of states): 20 min on 16 vCPUs (AMD EPYC).", "Together these used 36 vCPU-hours."]}}